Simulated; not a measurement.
{"material": "Pm-3m TiIr₃(111) on R-3m PtCoO₂(0001)", "family": "joints between two conductors", "design": {"substrate": "PtCoO2", "film": "TiIr3", "fit": 1}, "method": "One abrupt interface between two stoichiometric slabs in vacuum, at 0 K, with the film strained to the substrate. Indices are on the axes of each space group's standard setting. Each crystal was relaxed beforehand in r²SCAN+rVV10 in VASP. The learned potential PET-MAD ranked its faces and endings, and with D3 chose the arrangement, and but for magnetic metals and some other magnets set the film's thinning and inner displacements and each slab's far face, which DFT holds as they are. r²SCAN+rVV10 in our DFT code (PAW, 480 eV, dipole correction) relaxed up to 6 Å on each side of the interface, and the same atoms of each slab alone, for up to three pairs of endings. The values are those of the pair with the highest work of separation less the cost of its two cuts, which is the potential's less what the bare slabs gain in DFT.", "check_against_measurements": {"summary": "The works were compared with published values for 30 pairs. The 6 pairs of solid elements, whose values rest on estimated surface energies, were 0.27 J/m² off (root mean square), but the 24 of a metal on a carbide, nitride or boride, mostly measured as liquid drops and then raised by 28% (the median by which the solid metals' calculated surface energies exceed their liquids' measured surface tensions), were 1.3 J/m² too high on average, and their differences hardly beat predicting none (1.15 against 1.26 J/m²). The work functions of 41 faces, nearly all of elements, were 0.31 eV off, and 0.11 eV too low on average. Works between other compounds, and the distance, are unchecked. About a fifth of the library was added after this comparison: most of its magnets, ordered alloys and semimetals, every crystal of over 24 atoms, and those with Pr, Nd or a noble gas.", "properties": {"work of separation": {"bar": "missed, with an error in a change of 1.18 J/m², against a bar of 0.45 and 1.44 for predicting no change", "least_change_taken_as_resolved": "1.45 J/m²"}, "contact potential": {"bar": "missed, with an error in a change of 0.41 eV, against a bar of 0.30 and 0.82 for predicting no change", "least_change_taken_as_resolved": "0.45 eV"}}}, "warnings": ["Nothing tests how far the two crystals would react in time, or whether this interface could be grown. Other faces, endings or oxygen contents can give very different values."], "substrate": {"formula": "PtCoO2", "space_group": "R-3m", "lattice_lengths_A": [2.815, 2.815, 17.819], "face": "(0001)", "cells_in_the_ending": 1, "outer_planes_before_relaxing": "Pt, O at 2.0 Å, Co at 3.0 Å", "on_the_relaxed_bare_face": "each element's outermost atom lies at a depth of 0.0 Å for Pt, 2.0 Å for O and 3.0 Å for Co", "bare_work_function_eV": 5.27}, "film": {"formula": "TiIr3", "space_group": "Pm-3m", "lattice_lengths_A": [3.841, 3.841, 3.841], "face": "(111)", "cells_in_the_ending": 1, "outer_planes_before_relaxing": "TiIr₃, TiIr₃ at 2.2 Å", "on_the_relaxed_bare_face": "each element's outermost atom lies at a depth of 0.0 Å for Ir and 0.0 Å for Ti", "note": "The lattice lengths are the unstrained crystal's, and the bare levels the strained film's.", "bare_work_function_eV": 4.95}, "fit": "1 cell of TiIr₃(111) on 4 of PtCoO₂(0001), with [1-10] along [1-210], in 27.5 Å² and 56 atoms; the film is strained by +3.7% and +3.7% in the plane and −1.5% along its normal", "values": {"work_of_separation_J_per_m2": 6.39, "shortest_distance_across_A": 2.71, "contact_potential_eV": -0.32}, "standard_errors": {}, "definitions": {"work_of_separation_J_per_m2": "The energy to part the interface into two relaxed slabs, with the film still strained.", "shortest_distance_across_A": "The shortest distance between an atom of the substrate and one of the film.", "contact_potential_eV": "The film's work function less the substrate's, on the bare faces that join."}, "search": ["the learned potential PET-MAD, with D3's dispersion, relaxed 32 placings of 2 pairs of endings, and has a work of separation of 6.53 J/m² for this one", "PtCoO₂ ends, before relaxing and in one cell of its face, in Pt, O at 2.0 Å, Co at 3.0 Å", "TiIr₃ ends, before relaxing and in one cell of its face, in TiIr₃, TiIr₃ at 2.2 Å"], "other_endings": [], "bonding": "shortest distance across 2.71 Å (Ir–Pt, the film's atom first); contacts within 1.17 times their covalent radii and 0.7 Å of both atoms' shortest: Ir–Pt 32.8 per nm² at 2.71–2.72 Å, Ti–Pt 10.9 per nm² at 2.73–2.74 Å", "structure": {"cell_A": [[5.631, 0.0, 0.0], [-2.815, 4.876, 0.0], [0.0, 0.0, 36.0]], "symbols": "O Co O Pt O Co O Pt O Co O Pt O Co O Pt O Co O Pt O Co O Pt O Co O Pt O Co O Pt Ti Ir Ir Ir Ti Ir Ir Ir Ti Ir Ir Ir Ti Ir Ir Ir Ti Ir Ir Ir Ti Ir Ir Ir", "substrate_atoms": 32, "positions_from_the_learned_potential_A": [[1.41, 0.81, 6.58], [0.0, 1.62, 7.45], [-1.41, 2.44, 8.44], [4.22, 2.44, 10.41], [-1.41, 2.44, 12.42], [1.41, 0.82, 13.38], [-0.0, 1.63, 14.34], [-0.0, 1.63, 16.41], [0.0, 3.25, 6.58], [-1.41, 4.06, 7.45], [-2.81, 4.87, 8.44], [2.82, 4.88, 10.41], [-0.0, 0.0, 12.41], [-0.0, 3.25, 13.38], [-1.42, 4.06, 14.33], [-1.4, 4.07, 16.43], [4.23, 0.81, 6.58], [2.82, 1.62, 7.45], [1.41, 2.44, 8.44], [1.41, 2.44, 10.41], [1.41, 2.44, 12.42], [4.22, 0.82, 13.38], [2.81, 1.64, 14.33], [2.81, 1.62, 16.43], [2.82, 3.25, 6.58], [1.41, 4.06, 7.45], [0.0, 4.87, 8.44], [-0.0, 4.88, 10.41], [2.81, 0.0, 12.42], [2.81, 3.25, 13.37], [1.42, 4.06, 14.33], [1.39, 4.07, 16.43], [2.81, 0.01, 29.34], [1.36, 2.42, 29.42], [-1.38, 2.42, 29.42], [-0.01, 0.04, 29.42], [-0.02, 1.63, 27.36], [-1.42, 4.07, 27.31], [1.4, 4.07, 27.31], [2.81, 1.63, 27.31], [2.81, 3.25, 25.11], [4.22, 0.82, 25.11], [1.4, 0.82, 25.11], [-0.01, 3.25, 25.11], [-0.01, 4.88, 22.94], [1.41, 2.44, 22.93], [4.21, 2.44, 22.93], [2.81, 4.87, 22.93], [-0.01, 1.63, 20.74], [-1.42, 4.06, 20.73], [1.41, 4.06, 20.74], [2.81, 1.64, 20.74], [2.81, 3.25, 18.57], [4.23, 0.82, 18.59], [1.39, 0.82, 18.59], [-0.0, 3.24, 18.59]], "relaxed_positions_A": [[1.41, 0.81, 6.58], [0.0, 1.62, 7.45], [-1.41, 2.44, 8.44], [4.22, 2.44, 10.41], [-1.41, 2.44, 12.42], [1.41, 0.81, 13.38], [-0.0, 1.63, 14.35], [-0.01, 1.63, 16.42], [0.0, 3.25, 6.58], [-1.41, 4.06, 7.45], [-2.81, 4.87, 8.44], [2.82, 4.88, 10.41], [-0.0, 0.0, 12.42], [-0.0, 3.25, 13.38], [-1.42, 4.06, 14.35], [-1.4, 4.07, 16.45], [4.23, 0.81, 6.58], [2.82, 1.62, 7.45], [1.41, 2.44, 8.44], [1.41, 2.44, 10.41], [1.4, 2.44, 12.42], [4.22, 0.81, 13.38], [2.81, 1.63, 14.35], [2.81, 1.61, 16.45], [2.82, 3.25, 6.58], [1.41, 4.06, 7.45], [0.0, 4.87, 8.44], [-0.0, 4.88, 10.41], [2.81, -0.0, 12.42], [2.81, 3.25, 13.38], [1.41, 4.06, 14.35], [1.39, 4.07, 16.45], [2.81, 0.01, 29.34], [1.36, 2.42, 29.43], [-1.38, 2.42, 29.43], [-0.01, 0.04, 29.43], [-0.02, 1.63, 27.37], [-1.42, 4.07, 27.31], [1.4, 4.07, 27.31], [2.81, 1.63, 27.31], [2.8, 3.25, 25.11], [4.21, 0.82, 25.11], [1.4, 0.82, 25.11], [-0.01, 3.25, 25.11], [-0.01, 4.88, 22.97], [1.41, 2.44, 22.93], [4.21, 2.44, 22.93], [2.81, 4.87, 22.93], [-0.01, 1.63, 20.79], [-1.42, 4.06, 20.74], [1.41, 4.06, 20.74], [2.81, 1.64, 20.74], [2.82, 3.25, 18.64], [4.26, 0.83, 18.62], [1.37, 0.83, 18.62], [-0.0, 3.2, 18.62]], "largest_force_eV_per_A": 0.041}, "run_times": ["structure search with the learned potential PET-MAD and D3 (56 atoms): 110 s on 16 vCPUs (Intel Xeon).", "r²SCAN+rVV10 relaxation of a slab in our DFT code, 3 runs (24 to 56 atoms): 38 to 106 s each on 16 vCPUs (AMD EPYC).", "r²SCAN+rVV10 single point of a slab in our DFT code, 3 runs (24 to 56 atoms): 43 to 302 s each on 16 vCPUs (AMD EPYC, Intel Xeon)."]}